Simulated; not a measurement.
{"formula": "Ta2WRh", "space_group": "P4/mmm", "property": "relaxed structure and formation energy", "method": {"name": "r²SCAN", "program": "dft", "known_error": "On alloys and other crystals with few anions or none in our tests, it missed measured formation enthalpies by 0.05 eV per atom and volumes by 1.5% on average. Its competing phases and elements may have used any of our builds. Put on one zero, their energies agreed within 0.13 meV per atom in nine of ten, but about one magnetic run in fifty ended in another state."}, "notes": ["A learned potential took the relaxation's first steps, and DFT finished it. No distortion of lower symmetry was looked for, except any that an order of spins or orbitals brings, so the crystal may be unstable against one.", "The values with spin–orbit coupling rest on a further run, with no atom moved. All the others leave it out.", "The hull is built from a list of measured and predicted phases of these elements, in the same method. Most of those were relaxed by a learned potential and then loosely by DFT, which in a few left the potential's cell as it was.", "In our tests the cohesive energies of 22 transition metals missed by 0.4 eV per atom on average, and a compound carries its elements' errors in proportion.", "The states at the Fermi level are averaged over about 0.1 eV.", "The formation energy is relative to bcc Ta, bcc W and fcc Rh.", "Our list of phases has no other structure of this formula, so none was compared."], "structure": {"cell": {"a": 4.471, "c": 3.267}, "sites": [["Ta", "2e", 0, 0.5, 0.5], ["W", "1a", 0, 0, 0], ["Rh", "1c", 0.5, 0.5, 0]], "relaxed_in": "r²SCAN", "before_relaxation": {"source": "a calculated one from the Alexandria database", "space_group": "P4/mmm", "cell": {"a": 4.503, "c": 3.283}, "sites": [["Ta", "2e", 0, 0.5, 0.5], ["W", "1a", 0, 0, 0], ["Rh", "1c", 0.5, 0.5, 0]]}}, "values": {"formation_energy_eV_per_atom": -0.283, "energy_above_hull_meV_per_atom": 50, "cohesive_energy_eV_per_atom": 7.61, "band_gap_eV": 0.0, "states_at_fermi_level_per_eV_per_atom": 0.67, "unenhanced_sommerfeld_coefficient_mJ_per_K2_per_mol_of_atoms": 1.58, "density_g_per_cm3": 16.49, "volume_Å3_per_atom": 16.33, "magnetic_order": "none", "formation_energy_with_spin_orbit_eV_per_atom": -0.282, "band_gap_with_spin_orbit_eV": 0.0, "states_at_fermi_level_with_spin_orbit_per_eV_per_atom": 0.65, "dimensions_of_bonding": 3, "is_polar": false, "nearest_neighbours_Å": {"Ta–Rh": 2.77, "Ta–W": 2.77}, "neighbours": {"Ta": "4 W at 2.77 Å, 4 Rh at 2.77 Å and 6 Ta (4 at 3.16 and 2 at 3.27 Å)", "W": "8 Ta at 2.77 Å, 4 Rh at 3.16 Å and 2 W at 3.27 Å", "Rh": "8 Ta at 2.77 Å and 4 W at 3.16 Å"}, "shortest_distances_of_other_pairs_Å": {"Rh–Rh": 3.27}, "lowest_mixture_of_other_formulas": [{"formula": "Ta3Rh", "space_group": "Pm-3n", "share_of_atoms": 0.4, "formation_energy_eV_per_atom": -0.364, "structure_is_by_analogy": true}, {"formula": "TaW2", "space_group": "I4/mmm", "share_of_atoms": 0.375, "formation_energy_eV_per_atom": -0.119, "structure_is_from": "OQMD"}, {"formula": "TaRh2", "space_group": "I4_1/amd", "share_of_atoms": 0.225, "formation_energy_eV_per_atom": -0.633, "structure_is_from": "our own calculations"}], "energy_above_that_mixture_meV_per_atom": 50}, "notes_on_the_results": {"notes": ["No lower state came from starting with parallel or opposed spins."]}, "run_times": {"relaxation_and_ground_state": ["The learned potential PET-MAD, first guess at the structure, which DFT may not use (4 atoms): 12 s on 4 vCPUs (AMD EPYC).", "r²SCAN single point, 10 runs: from 6 s (4 atoms, 448 k-points, light settings) to 32 s (8 atoms, 256 k-points, spin-polarised, light settings) on 4 vCPUs (Intel Xeon), summing to 2.3 min.", "r²SCAN relaxation (4 atoms, 588 k-points, 5 steps): 13 s on 4 vCPUs (Intel Xeon).", "r²SCAN relaxation (4 atoms, 3,146 k-points, 5 steps): 21 s on 16 vCPUs (Intel Xeon).", "r²SCAN single point with band energies (4 atoms, 686 k-points, bands at 312 k-points): 13 s on 4 vCPUs (Intel Xeon).", "r²SCAN single point with density of states (4 atoms, 2,662 k-points): 18 s on 4 vCPUs (Intel Xeon).", "r²SCAN+SOC single point with density of states (4 atoms, 2,662 k-points): 10 s on 16 vCPUs (AMD EPYC).", "Together these used 21 vCPU-minutes."]}}